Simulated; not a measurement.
{"formula": "Ba3Ca2Au3", "space_group": "Cmcm", "property": "Bader charges", "method": {"name": "r²SCAN, with Bader's analysis of the density", "program": "our DFT code", "known_error": "In our tests on over 100 crystals, our DFT code's and VASP's mean charges of an element differed by 0.01 e in the median, and by about 0.3 e at most, in perchlorates, where our DFT code's match a calculation with all the electrons."}, "notes": ["Sites are numbered by element in the order of the structure's list, and are given only where an element's atoms differ by 0.05 e or more.", "A Bader charge is not an oxidation state: in a salt it's usually smaller, and in an alloy it also counts how the atoms share the space.", "Our own script averages the atoms' charges, and gives any maximum of the density on a bond between two like atoms of a non-metal or metalloid to those atoms.", "Electrons between the atoms, as in an electride, count as an atom's unless the density has a maximum there.", "The values leave out spin–orbit coupling."], "values": {"mean_charges_e": {"Ba": 1.03, "Ca": 1.22, "Au": -1.84}, "charges_of_unlike_sites_e": {"Ba1": 0.87, "Ba2": 1.11}, "mean_basin_volumes_Å3": {"Ba": 34.9, "Ca": 17.7, "Au": 46.5}}, "structure": {"cell": {"a": 4.648, "b": 14.589, "c": 16.5}, "sites": [["Ba", "4c", 0, 0.1632, 0.25], ["Ba", "8f", 0, 0.4479, 0.118], ["Ca", "8f", 0, 0.2701, 0.579], ["Au", "4c", 0, 0.8306, 0.25], ["Au", "8f", 0, 0.1043, 0.037]], "relaxed_in": "r²SCAN", "starting_structure": "a calculated one from the Alexandria database"}, "ground_state": {"method": "r²SCAN", "program": "our DFT code", "energy_above_hull_meV_per_atom": 34, "magnetic_order": "none"}, "run_times": {"this_property": ["Our DFT code, r²SCAN single point with Bader charges (16 atoms, 225 k-points): 29 s on 16 vCPUs (AMD EPYC)."]}}